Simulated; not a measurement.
{"formula": "Nd3Te4", "space_group": "I-43d", "property": "relaxed structure and ground state", "method": {"name": "optB86b-vdW", "program": "VASP 6.6.1", "in_general": "The crystal is relaxed with density functional theory in VASP, a plane-wave PAW code, using optB86b-vdW, a nonlocal van der Waals functional, with spin. DFT starts from a learned potential's guess (PET-MAD or PET-OMat) where that lies near the starting structure, and from the starting structure too where the guess goes far. A few collinear magnetic orders are tried wherever a moment survives, and the relaxation keeps the starting symmetry unless such an order lowers it. All this is at 0 K, for perfectly ordered crystals, without zero-point energy, spin–orbit coupling or a Hubbard U. VASP gives the energies, forces and stresses, and our own optimiser moves the atoms and the cell, with the stress corrected for the finite cutoff.", "caveats": ["Holding 4f in the core can leave false steps in formation energy against La and Lu, which keep it in the valence. We haven't measured them in optB86b-vdW. A frozen 4f shell overstates the lanthanides' contraction. In our r²SCAN tests against measured cells, insulators' volumes were typically 2% too large with Pr or Nd and 1 to 2% too small with Dy to Tm, against 0.5% too large with Y, La or Lu.", "Our PAW files hold the 4f electrons of Nd in the core, as those of a trivalent ion, so its 4f moments and levels are left out unless a method treats that shell by name."]}, "notes": ["Nd is calculated as trivalent, with its 4f electrons held in the core, so their moment and levels are left out.", "Holding 4f in the core can leave false steps in formation energy against La and Lu, which keep it in the valence. We haven't measured them in optB86b-vdW. A frozen 4f shell overstates the lanthanides' contraction. In our r²SCAN tests against measured cells, insulators' volumes were typically 2% too large with Pr or Nd and 1 to 2% too small with Dy to Tm, against 0.5% too large with Y, La or Lu."], "values": {"volume_Å3_per_atom": 30.37, "density_g_per_cm3": 7.37, "formation_energy_eV_per_atom": -1.478, "band_gap_eV": 0.0, "magnetic_order_without_4f_moments": "none"}, "structure": {"cell": {"a": 9.474}, "sites": [["Nd", "12a", 0.375, 0, 0.25], ["Te", "16c", 0.075, 0.075, 0.075]], "relaxed_in": "optB86b-vdW", "starting_structure": "a measured one from the Crystallography Open Database", "before_relaxation": {"space_group": "I-43d", "cell": {"a": 9.43}, "sites": [["Nd", "12a", 0.375, 0, 0.25], ["Te", "16c", 0.083, 0.083, 0.083]]}}, "measured": ["Measured at an unlisted temperature: a = 9.430 Å (Inorganic Materials (USSR) 2, 1506, 1966; COD 1539507). The relaxed volume is 1.4% larger. In the measured cell, the relaxed fractional coordinates put every atom within 0.14 Å of its measured place."], "notes_on_the_results": {"notes": ["Relaxed Nd₃Te₄: space group I-43d, 14 atoms in the primitive cell, 30.37 Å³ per atom, 7.37 g/cm³", "Neighbours: Nd has 8 Te (4 at 3.20 and 4 at 3.37 Å). Te has 6 Nd (3 at 3.20 and 3 at 3.37 Å).", "Formation energy: −1.478 eV per atom, from double hcp Nd (space group P6_3/mmc) and trigonal Te (space group P3_121).", "Magnetism: no moments. No lower state came from starting with parallel spins. Nd's 4f moment is left out, since its 4f electrons are held in the core.", "Band gap (optB86b-vdW): none, so it is a metal. The density of states at the Fermi level, averaged over about 0.1 eV, is 0.72 per eV per atom."]}, "run_times": {"this_calculation": ["VASP, optB86b-vdW single point, 4 runs (14 atoms): from 42 s (4×4×4 k-mesh, light settings) to 1.9 min (4×4×4 k-mesh, spin-polarised, light settings) on 16 vCPUs (Intel Xeon), summing to 4.5 min.", "The learned potential PET-OMat, finite-difference Hessian to precondition DFT's relaxation (14 atoms): 7 s on 4 vCPUs (Intel Xeon).", "VASP, optB86b-vdW relaxation (14 atoms, 4×4×4 k-mesh, 3 steps): 3.0 min on 16 vCPUs (Intel Xeon).", "VASP, optB86b-vdW single point with band energies (14 atoms, 5×5×5 k-mesh, bands at 32 k-points): 3.3 min on 16 vCPUs (Intel Xeon).", "Together these used 2.9 vCPU-hours."]}}